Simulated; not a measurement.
{"formula": "CsK2PdF5", "space_group": "P4/mbm", "property": "relaxed structure and formation energy", "method": {"name": "r²SCAN", "program": "dft", "known_error": "On oxides and halides in our tests, it missed measured formation enthalpies by 0.07 eV per atom and volumes by 1% on average. Its competing phases and elements may have used one too. Put on one zero, their energies agreed within 0.13 meV per atom in nine of ten, but about one magnetic run in fifty ended in another state."}, "notes": ["A learned potential took the relaxation's first steps, and DFT finished it. No distortion of lower symmetry was looked for, except any that an order of spins or orbitals brings, so the crystal may be unstable against one.", "The hull is built from a list of measured and predicted phases of these elements, in the same method. Most of those were relaxed by a learned potential and then loosely by DFT, which in a few left the potential's cell as it was.", "In our tests the cohesive energies of 22 transition metals missed by 0.4 eV per atom on average, and a compound carries its elements' errors in proportion.", "A label such as F1 counts that element's sites, in the structure's order.", "Our list of phases has no other structure of this formula, so none was compared.", "In our tests on compounds of Rh, Ir, Pd, Pt or Au with oxygen or a halogen, the gap in r²SCAN was typically 30 to 50% narrower than HSE06's, which may itself be too wide."], "structure": {"cell": {"a": 7.317, "c": 6.211}, "sites": [["Cs", "2a", 0, 0, 0], ["K", "4h", 0.1753, 0.6753, 0.5], ["Pd", "2d", 0, 0.5, 0], ["F", "2b", 0, 0, 0.5], ["F", "8k", 0.3681, 0.8681, 0.2269]], "relaxed_in": "r²SCAN", "before_relaxation": {"source": "a calculated one from the Materials Project", "space_group": "P4/mbm", "cell": {"a": 7.301, "c": 6.205}, "sites": [["Cs", "2a", 0, 0, 0], ["K", "4h", 0.175, 0.675, 0.5], ["Pd", "2d", 0, 0.5, 0], ["F", "2b", 0, 0, 0.5], ["F", "8k", 0.3676, 0.8676, 0.2273]]}}, "values": {"formation_energy_eV_per_atom": -2.52, "energy_above_hull_meV_per_atom": 0, "cohesive_energy_eV_per_atom": 3.73, "band_gap_eV": 2.77, "gap_is_direct": true, "least_direct_gap_eV": 2.77, "density_g_per_cm3": 4.12, "volume_Å3_per_atom": 18.47, "magnetic_order": "none", "dimensions_of_bonding": 3, "is_polar": false, "nearest_neighbours_Å": {"Pd–F": 1.96, "K–F": 2.62, "Cs–F": 3.11}, "neighbours": {"Cs": "10 F (2 at 3.11 and 8 at 3.19 Å)", "K": "8 F (2 at 2.62, 2 at 2.70 and 4 at 2.83 Å)", "Pd": "4 F at 1.96 Å [PdF₄ square]", "F1": "4 K at 2.70 Å and 2 Cs at 3.11 Å", "F2": "1 Pd at 1.96 Å, 3 K (1 at 2.62 and 2 at 2.83 Å) and 2 Cs at 3.19 Å"}, "shortest_distances_of_other_pairs_Å": {"K–Pd": 3.6, "K–K": 3.63, "Cs–Pd": 3.66}, "lowest_mixture_of_other_formulas": [{"formula": "Cs2PdF4", "space_group": "P4/mmm", "share_of_atoms": 0.389, "formation_energy_eV_per_atom": -2.384, "structure_is_from": "OQMD"}, {"formula": "K2PdF4", "space_group": "C2/m", "share_of_atoms": 0.389, "formation_energy_eV_per_atom": -2.387, "structure_is_from": "the Materials Project"}, {"formula": "KF", "space_group": "Fm-3m", "share_of_atoms": 0.222, "formation_energy_eV_per_atom": -2.929, "structure_is_from": "the Materials Project"}], "energy_above_that_mixture_meV_per_atom": -13}, "notes_on_the_results": {"notes": ["The formation energy is relative to bcc Cs, bcc K, fcc Pd (ferromagnetic in r²SCAN, unlike the real metal; the moments lower it by about 10 meV per atom) and F₂ molecules.", "The relaxed crystal is itself among the listed phases, one from the Materials Project, and the Materials Project or the COD lists a sample in its space group.", "No moments survive from a start with parallel spins.", "The band gap is direct, at A. The conduction bands are as low at R, to within 0.01 eV."]}, "run_times": {"relaxation_and_ground_state": ["r²SCAN single point, 2 runs (18 atoms): 14 s (36 k-points, spin-polarised) and 15 s (108 k-points) on 4 vCPUs (AMD EPYC).", "r²SCAN relaxation (18 atoms, 36 k-points, 5 steps): 18 s on 4 vCPUs (AMD EPYC).", "r²SCAN single point with band energies (18 atoms, 36 k-points, bands at 40 k-points): 8 s on 16 vCPUs (AMD EPYC).", "r²SCAN single point with band energies (18 atoms, 36 k-points, bands at 32 k-points): 16 s on 4 vCPUs (AMD EPYC).", "Together these used 6.3 vCPU-minutes."]}}